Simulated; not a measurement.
{"formula": "Ga5As2PS3", "space_group": "Pmm2", "property": "Raman spectrum", "method": {"name": "harmonic modes at Γ, from force constants, Born charges and Raman tensors by perturbation theory in r²SCAN, with Placzek's formula for a powder's areas at 532 nm and 300 K, off resonance", "program": "The DFT code, with our own scripts for the modes, their symmetries and their areas", "known_error": "In our tests on 40 insulators, half of 110 measured Raman lines were met within 1.4%, and nine in ten within 7%; the line of largest area was the one that is measured strongest in 8 of 10 crystals (whose spectra we took from memory), and no efficiency was set against a measured one."}, "notes": ["Strongest means of largest area. Widths aren't calculated, and a narrow line may stand taller.", "Only a few kinds of bond are examined in naming a mode's motion, so it may also stretch others.", "Stability away from Γ wasn't calculated.", "The remaining notes are on the crystal's structure and ground state.", "The gap in r²SCAN is typically 20 to 30% too narrow, by our tests."], "caution": "Some of these results are doubtful; see the notes after them.", "values": {"lines_allowed_by_symmetry": 30, "strongest_line_cm-1": 121, "strongest_line_percent_of_area": 34, "strongest_line_efficiency_1e-9_per_cm_per_sr": 1100, "total_efficiency_1e-9_per_cm_per_sr": 3400, "lines": [{"frequency_cm-1": 54, "symmetry": "A2", "area_percent_of_strongest": 2, "kinetic_energy_and_motion": "Ga 60%, As 26%"}, {"frequency_cm-1": 70, "symmetry": "B2", "area_percent_of_strongest": 23, "kinetic_energy_and_motion": "Ga 60%, As 20%, S 19%"}, {"frequency_cm-1": 74, "symmetry": "B1", "area_percent_of_strongest": 4, "kinetic_energy_and_motion": "Ga 44%, S 43%"}, {"frequency_cm-1": 85, "symmetry": "B1", "area_percent_of_strongest": 4, "kinetic_energy_and_motion": "S 61%, Ga 37%"}, {"frequency_cm-1": 89, "symmetry": "A2", "area_percent_of_strongest": 2, "kinetic_energy_and_motion": "Ga 71%, As 22%"}, {"frequency_cm-1": 95, "symmetry": "B1", "area_percent_of_strongest": "<1", "kinetic_energy_and_motion": "Ga 71%, P 15%"}, {"frequency_cm-1": 98, "symmetry": "B2", "area_percent_of_strongest": 2, "kinetic_energy_and_motion": "Ga 69%"}, {"frequency_cm-1": 103, "symmetry": "A1", "area_percent_of_strongest": 8, "kinetic_energy_and_motion": "Ga 70%, S 17%"}, {"frequency_cm-1": 121, "symmetry": "A1", "area_percent_of_strongest": 100, "kinetic_energy_and_motion": "Ga 50%, S 26%, As 23%"}, {"frequency_cm-1": 133, "symmetry": "B2", "area_percent_of_strongest": 6, "kinetic_energy_and_motion": "Ga 65%, As 20%, S 15%"}, {"frequency_cm-1": 150, "symmetry": "A1", "area_percent_of_strongest": 4, "kinetic_energy_and_motion": "Ga 65%, S 25%"}, {"frequency_cm-1": 170, "symmetry": "B2", "area_percent_of_strongest": 2, "kinetic_energy_and_motion": "Ga 62%, S 29%"}, {"frequency_cm-1": 206, "symmetry": "A1", "area_percent_of_strongest": 53, "kinetic_energy_and_motion": "S 39%, As 32%, Ga 27%"}, {"frequency_cm-1": 240, "symmetry": "A1", "area_percent_of_strongest": 1, "kinetic_energy_and_motion": "Ga 74%, As 21%"}, {"frequency_cm-1": 243, "symmetry": "B2", "area_percent_of_strongest": 4, "kinetic_energy_and_motion": "Ga 49%, S 35%, As 16%"}, {"frequency_cm-1": 253, "symmetry": "B2", "area_percent_of_strongest": "<1", "kinetic_energy_and_motion": "As 62%, Ga 31%"}, {"frequency_cm-1": 262, "symmetry": "A1", "area_percent_of_strongest": 14, "kinetic_energy_and_motion": "As 52%, Ga 35%"}, {"frequency_cm-1": 267, "symmetry": "A2", "area_percent_of_strongest": "<1", "kinetic_energy_and_motion": "S 77%, Ga 20%; stretches Ga–S"}, {"frequency_cm-1": 268, "symmetry": "B1", "area_percent_of_strongest": 2, "kinetic_energy_and_motion": "S 79%, Ga 19%; stretches Ga–S"}, {"frequency_cm-1": 273, "symmetry": "A2", "area_percent_of_strongest": "<1", "kinetic_energy_and_motion": "Ga 49%, As 49%"}, {"frequency_cm-1": 274, "symmetry": "B2", "area_percent_of_strongest": 2, "kinetic_energy_and_motion": "Ga 47%, As 39%"}, {"frequency_cm-1": 275, "symmetry": "B1", "area_percent_of_strongest": 4, "kinetic_energy_and_motion": "As 51%, Ga 48%"}, {"frequency_cm-1": 279, "symmetry": "A1", "area_percent_of_strongest": 3, "kinetic_energy_and_motion": "Ga 48%, As 30%, S 21%"}, {"frequency_cm-1": 333, "symmetry": "B2", "area_percent_of_strongest": "<1", "kinetic_energy_and_motion": "S 80%, Ga 19%; stretches Ga–S"}, {"frequency_cm-1": 346, "symmetry": "A1", "area_percent_of_strongest": 9, "kinetic_energy_and_motion": "S 68%, Ga 17%, P 15%; stretches Ga–S"}, {"frequency_cm-1": 356, "symmetry": "B1", "area_percent_of_strongest": 5, "kinetic_energy_and_motion": "P 75%, Ga 25%; stretches Ga–P"}, {"frequency_cm-1": 368, "symmetry": "A1", "area_percent_of_strongest": 15, "kinetic_energy_and_motion": "S 51%, Ga 36%; stretches Ga–S"}, {"frequency_cm-1": 369, "symmetry": "A1", "area_percent_of_strongest": 15, "kinetic_energy_and_motion": "P 54%, Ga 23%, S 23%; stretches Ga–P"}, {"frequency_cm-1": 371, "symmetry": "B2", "area_percent_of_strongest": 6, "kinetic_energy_and_motion": "P 75%, Ga 18%; stretches Ga–P"}, {"frequency_cm-1": 416, "symmetry": "B2", "area_percent_of_strongest": 1, "kinetic_energy_and_motion": "S 72%, Ga 25%; stretches Ga–S"}], "optical_modes_by_where_symmetry_allows_them": {"Raman": "4A2", "Raman and infrared": "10A1 + 6B1 + 10B2"}, "mean_electronic_permittivity": 7.61}, "structure": {"cell": {"a": 3.853, "b": 11.556, "c": 5.521}, "sites": [["Ga", "1a", 0, 0, 0], ["Ga", "2g", 0, 0.3448, 0.0127], ["Ga", "2h", 0.5, 0.1686, 0.4881], ["As", "2g", 0, 0.174, 0.7508], ["P", "1c", 0.5, 0, 0.2465], ["S", "1b", 0, 0.5, 0.7801], ["S", "2h", 0.5, 0.3373, 0.2628]], "relaxed_in": "r²SCAN", "starting_structure": "a calculated one, made by putting other elements into a structure from the Materials Project or the Crystallography Open Database and relaxing it with the learned potential PET-OMat"}, "ground_state": {"method": "r²SCAN", "program": "dft", "energy_above_hull_meV_per_atom": 17, "magnetic_order": "none"}, "notes_on_the_results": {"notes": ["In the vibration at 121 cm⁻¹, with the largest move of an atom taken as 0.1 Å, the first-order changes of length include +0.03 to +0.04 Å for Ga–P (2.36 Å long) and +0.01 to +0.02 Å for Ga–As (2.41 to 2.45 Å long, and changing most at 2.44).", "For the three strongest lines, the sites with at least 15% of the kinetic energy are: Ga2 (26%), As (23%), S2 (23%) and Ga3 (18%) in the A1 line at 121 cm⁻¹; S2 (34%), As (32%) and Ga3 (19%) in the A1 line at 206 cm⁻¹; Ga2 (40%), As (20%), Ga3 (19%) and S2 (16%) in the B2 line at 70 cm⁻¹. An element's sites are numbered in the structure's order.", "With a least direct gap of only 1.63 eV in r²SCAN, the Raman strengths are rough, and in our test a gap of 1.2 eV gave ZnO the wrong strongest line. They grow fast as a gap narrows, so any error in the gap shows in them, and a laser of 2.33 eV that is near the real gap, or above it, gives other strengths, by resonance.", "Polar modes are given at their transverse frequencies, with only the Raman area that is scattered within about 15 cm⁻¹ of those. Their longitudinal and oblique waves scatter at other frequencies, up to 435 cm⁻¹, and are left out of the lines, the total and the shares."]}, "run_times": {"this_property": ["r²SCAN DFPT Γ-point phonons, permittivity and Born charges with their ground state (11 atoms, 64 k-points, 512-point k-mesh for the density and further k-points of its own for the field's response): 95 s on 16 vCPUs (AMD EPYC).", "r²SCAN DFPT Raman tensors and χ⁽²⁾ with their ground state (11 atoms, 48 k-points, 700-point k-mesh for the density and further k-points of its own for the field's response): 7.6 min on 16 vCPUs (AMD EPYC).", "Together these used 2.4 vCPU-hours."]}}